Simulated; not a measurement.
{"formula": "MgGaAl2", "space_group": "P4/mmm", "property": "optical response and colour of a metal", "method": {"name": "r²SCAN", "program": "dft", "known_error": "In our tests on 21 metals, its reflectance near 633 nm missed the measured one by 4 percentage points in the median, but by 19 to 28 in copper, TiN and AuAl₂, and in an earlier test by 38 in VN."}, "notes": ["The spectrum is that of independent particles, without local fields or spin–orbit coupling. The free electrons' damping isn't calculated, but taken as 0.1 eV. The transitions between bands are smeared by 0.1 eV, and their lifetimes, which would smooth peaks and dips, are left out.", "A reflectance is a flat surface's at normal incidence, and the colour is that of its mirror reflection in daylight. They and ε are means over polarisations. The film is free-standing and has that mean ε, and the sunlight is AM1.5G. The sphere is far smaller than the wavelength, and a value for a range is a mean over photon energy.", "The lowest plasmon is taken as the first energy at which ε₁ rises through zero with an ε₂ under 2, or under 5 if that zero is sharp. The strongest peak of energy loss can lie far higher. Over 8 eV ε₁ often grazes zero, so the plasmon can be many eV wide, and another zero could have counted. Its energy hasn't been tested against measurement."], "structure": {"cell": {"a": 4.068, "c": 4.163}, "sites": [["Mg", "1a", 0, 0, 0], ["Ga", "1c", 0.5, 0.5, 0], ["Al", "2e", 0, 0.5, 0.5]], "relaxed_in": "r²SCAN", "starting_structure": "a calculated one from the Alexandria database"}, "values": {"unscreened_plasma_energy_of_free_electrons_eV": 9.78, "polarisation_of_plasmon_and_onset": "none, as they are those of the mean ε", "lowest_plasmon_eV": 14.37, "interband_onset_eV": null, "reflectance_percent": {"450 nm": 87, "550 nm": 88, "633 nm": 87, "650 nm": 87}, "permittivity_at_633_nm": {"ε1": -55, "ε2": 36}, "interband_ε2": {"0.5 eV": 157, "0.75 eV": 55, "1 eV": 52, "1.25 eV": 41, "1.5 eV": 50, "2 eV": 31, "3 eV": 8.5, "5 eV": 1.6}, "plasmonic_quality_−ε1/ε2_at_633_nm": 1.5, "colour_CIELAB": {"L*": 95, "a*": 0, "b*": 1, "C*": 1}, "sunlight_absorbed_by_an_opaque_piece_percent": 14, "daylight_through_a_10_nm_film_percent": 8, "width_of_hyperbolic_range_eV": 0.0, "absorption_of_a_small_sphere_in_water_um2_per_um3": {"400 to 700 nm": 3.6, "700 to 1350 nm": 1.6}, "mean_interband_ε2_from_800_to_2500_nm": 63}, "ground_state": {"method": "r²SCAN", "program": "dft", "energy_above_hull_meV_per_atom": 86, "magnetic_order": "none"}, "notes_on_the_results": {"notes": ["The free electrons' plasma energy is 9.78 eV (9.7 across c and 9.9 along c). With the transitions between bands, the lowest plasmon lies at 14.37 eV, where the mean ε₁ rises through zero and ε₂, with the free electrons' part, is 0.05.", "Up to 8 eV, the mean ε₂ of the transitions between bands has local peaks of 158 at 0.5 eV and 67 at 1.7 eV. It is already over 1 at 0.3 eV, the lowest energy that is looked at, so no onset is given. A clear window, in which it stays under 1 just above the plasmon, is looked for only where the plasmon lies under 5 eV.", "At 633 nm, depending on the polarisation, it reflects 86% across c and 90% along c, a contrast of 4 points.", "Between 0.5 and 5 eV, a small sphere of it in water absorbs with its most prominent peak at 1.52 eV, where its cross-section for each volume is 2.9 μm² per μm³ and ε is −14 + 40i for the polarisation that absorbs most. By 5 eV that cross-section has risen further, to 36. The sphere's plasmon needs ε₁ near −3.5 and a small ε₂."]}, "run_times": {"this_property": ["r²SCAN single point with independent-particle optics (4 atoms, 864 k-points, 39 bands, k·p interpolation between the k-points): 38 s on 4 vCPUs (AMD EPYC)."]}}